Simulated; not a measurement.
{"formula": "RhPt3Ga2", "space_group": "Pmc2_1", "property": "Bader charges", "method": {"name": "r²SCAN, with Bader's analysis of the density", "program": "our DFT code", "known_error": "In our tests on over 100 crystals, our DFT code's and VASP's mean charges of an element differed by 0.01 e in the median, and by about 0.3 e at most, in perchlorates, where our DFT code's match a calculation with all the electrons."}, "notes": ["Sites are numbered by element in the order of the structure's list, and are given only where an element's atoms differ by 0.05 e or more.", "A Bader charge is not an oxidation state: in a salt it's usually smaller, and in an alloy it also counts how the atoms share the space.", "Our own script averages the atoms' charges, and gives any maximum of the density on a bond between two like atoms of a non-metal or metalloid to those atoms.", "Electrons between the atoms, as in an electride, count as an atom's unless the density has a maximum there.", "The values leave out spin–orbit coupling."], "values": {"mean_charges_e": {"Rh": -0.2, "Pt": -0.53, "Ga": 0.89}, "charges_of_unlike_sites_e": {"Pt1": -0.54, "Pt2": -0.62, "Pt3": -0.43}, "mean_basin_volumes_Å3": {"Rh": 15.3, "Pt": 17.4, "Ga": 10.1}}, "structure": {"cell": {"a": 4.077, "b": 7.82, "c": 5.492}, "sites": [["Rh", "2a", 0, 0.037, 0], ["Pt", "2a", 0, 0.3186, 0.3719], ["Pt", "2b", 0.5, 0.1801, 0.6992], ["Pt", "2b", 0.5, 0.4617, 0.0737], ["Ga", "2a", 0, 0.3462, 0.8458], ["Ga", "2b", 0.5, 0.1417, 0.2327]], "relaxed_in": "r²SCAN", "starting_structure": "a calculated one from the Alexandria database"}, "ground_state": {"method": "r²SCAN", "program": "our DFT code", "energy_above_hull_meV_per_atom": 0, "magnetic_order": "none"}, "run_times": {"this_property": ["Our DFT code, r²SCAN single point with Bader charges (12 atoms, 504 k-points): 86 s on 4 vCPUs (AMD EPYC)."]}}